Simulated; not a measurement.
{"formula": "K4ZnF6", "space_group": "R-3c", "property": "effective masses", "method": {"name": "r²SCAN without spin–orbit coupling or phonons, as the bare bands' conductivity masses, averaged over each edge's carriers at 300 K", "program": "The DFT code and BoltzTraP2 26.3.1", "known_error": "We have no test on bands as narrow as its holes', whose masses depend strongly on the functional, and whose real carriers often hop as small polarons, while in our tests the electrons' masses of 12 semiconductors were 8% off HSE06's."}, "notes": ["A carrier's mass is the harmonic mean over directions.", "The distance to the next band is the least at one k-point, among the states within 0.1 eV of the edge.", "Coordinates of k are in the reciprocal axes of the conventional cell.", "The remaining notes are on the crystal's structure and ground state.", "The gap of a halide in r²SCAN is typically 25 to 35% too narrow, by our tests."], "values": {"electron_mass_mₑ": 0.56, "electron_density_of_states_mass_mₑ": 0.55, "effective_density_of_conduction_states_at_300_K_per_cm3": 1e+19, "conduction_bottom_at": "Γ", "distance_to_the_next_conduction_band_eV": 2.02, "hole_mass_mₑ": 19, "hole_masses_by_direction_mₑ": {"in the ab plane": 20, "along c": 16}, "hole_density_of_states_mass_mₑ": 21, "effective_density_of_valence_states_at_300_K_per_cm3": 2.3e+21, "valence_top_at": "zone-boundary point k = (0, 0.5, 1)", "distance_to_the_next_valence_band_eV": 0.0}, "structure": {"cell": {"a": 10.002, "c": 12.534}, "sites": [["K", "6a", 0, 0, 0.25], ["K", "18e", 0.3659, 0, 0.25], ["Zn", "6b", 0, 0, 0], ["F", "36f", 0.0238, 0.1781, 0.4049]], "relaxed_in": "r²SCAN", "starting_structure": "a calculated one from the Alexandria database"}, "ground_state": {"method": "r²SCAN", "program": "dft", "energy_above_hull_meV_per_atom": 10, "magnetic_order": "none"}, "run_times": {"this_property": ["r²SCAN single point with band energies (22 atoms, 32 k-points, bands at 23 k-points): 16 s on 4 vCPUs (Intel Xeon).", "r²SCAN single point with band energies, 4 runs (22 atoms, 32 k-points): from 10 s (bands at 67 k-points) to 26 s (bands at 115 k-points) on 16 vCPUs, summing to 84 s.", "BoltzTraP2, band interpolation and Boltzmann transport (22 atoms, 5 bands, 165 irreducible k-points): 3 s on 4 vCPUs (Intel Xeon).", "Together these used 24 vCPU-minutes."]}}